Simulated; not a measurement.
{"formula": "AgInTe2", "space_group": "I-42d", "property": "relaxed structure and ground state", "method": {"name": "r²SCAN0", "program": "dft", "in_general": "The crystal is relaxed with density functional theory in a plane-wave PAW code, using r²SCAN0, a hybrid of r²SCAN with a quarter of exact exchange, with spin. DFT starts from a learned potential's guess (PET-MAD or PET-OMat) where that lies near the starting structure, and from the starting structure too where the guess goes far. A few collinear magnetic orders are tried wherever a moment survives, and the relaxation keeps the starting symmetry unless such an order lowers it. All this is at 0 K, for perfectly ordered crystals, without zero-point energy, spin–orbit coupling, a Hubbard U or long-range dispersion forces. Here r²SCAN relaxes each crystal first and searches its magnetic orders. r²SCAN0 then relaxes it again on a coarser k-mesh, and its energy is corrected to the usual mesh by the change that r²SCAN shows between the two. In HSE06, where we tested it, that leaves an error of about 2 meV per atom in an insulator, and up to 20 in a metal. Where both functionals give a crystal no moments and a gap of over 0.15 eV, and r²SCAN shows that the coarser mesh displaces its structure, that is corrected in the same way.", "caveats": ["r²SCAN0 is meant for wide gaps. In our tests, those that it put under 5 eV were 0.8 eV too wide on average.", "Spin–orbit coupling, which is left out, may narrow this gap. In our tests on 257 tellurides, pooled over methods from PBE and r²SCAN to hybrids and G₀W₀, it took 0.2 eV off the gap in the median, and up to 0.6."]}, "structure": {"cell": {"a": 6.505, "c": 12.756}, "sites": [["Ag", "4a", 0, 0, 0], ["In", "4b", 0, 0, 0.5], ["Te", "8d", 0.2512, 0.25, 0.125]], "relaxed_in": "r²SCAN0", "starting_structure": "a measured one from the Crystallography Open Database", "before_relaxation": {"space_group": "I-42d", "cell": {"a": 6.467, "c": 12.633}, "sites": [["Ag", "4a", 0, 0, 0], ["In", "4b", 0, 0, 0.5], ["Te", "8d", 0.2618, 0.25, 0.125]]}}, "values": {"volume_Å3_per_atom": 33.74, "density_g_per_cm3": 5.88, "formation_energy_eV_per_atom": -0.492, "band_gap_eV": 1.89, "least_direct_gap_eV": 1.89, "magnetic_order": "none"}, "measured": ["Measured at an unlisted temperature: a = 6.467 Å and c = 12.633 Å (Kasiviswanathan et al., Journal of Materials Science Letters, 1986; COD 1509412). The relaxed volume is 2.2% larger. In the measured cell, the relaxed fractional coordinates put every atom within 0.07 Å of its measured place."], "notes_on_the_results": {"notes": ["Relaxed AgInTe₂: space group I-42d, 8 atoms in the primitive cell, 33.74 Å³ per atom, 5.88 g/cm³", "Neighbours: Ag has 4 Te at 2.80 Å [AgTe₄ tetrahedron]. In has 4 Te at 2.79 Å [InTe₄ tetrahedron]. Te has 2 In at 2.79 Å and 2 Ag at 2.80 Å.", "Formation energy: −0.492 eV per atom, from fcc Ag (space group Fm-3m), tetragonal In (space group I4/mmm) and trigonal Te (space group P3_121).", "Magnetism: no moments. No lower state with moments came from a search in r²SCAN, or from a start with high spins in r²SCAN0.", "r²SCAN had relaxed the crystal to 34.11 Å³ per atom.", "Band gap (r²SCAN0): 1.89 eV, direct, at Γ. Spin–orbit coupling, which is left out, may narrow this gap. In our tests on 257 tellurides, pooled over methods from PBE and r²SCAN to hybrids and G₀W₀, it took 0.2 eV off the gap in the median, and up to 0.6. On this structure r²SCAN's gap is 0.64 eV, and direct. r²SCAN0 is meant for wide gaps. In our tests, those that it put under 5 eV were 0.8 eV too wide on average."]}, "run_times": {"this_calculation": ["r²SCAN single point, 5 runs (8 atoms): from 6 s (32 k-points) to 28 s (32 k-points, spin-polarised) on 4 vCPUs, summing to 64 s.", "r²SCAN relaxation (8 atoms, 75 k-points, 4 steps): 35 s on 4 vCPUs (Intel Xeon 6975P-C).", "r²SCAN0 single point, 5 runs (8 atoms): from 29 s (32 k-points) to 2.5 min (32 k-points, spin-polarised) on 16 vCPUs, summing to 5.5 min.", "PBEsol+U single point (8 atoms, 16 k-points, spin-polarised): 6 s on 4 vCPUs (AMD EPYC).", "r²SCAN0 relaxation (8 atoms, 32 k-points, 4 steps): 2.8 min on 16 vCPUs (AMD EPYC).", "r²SCAN single point with band energies, 2 runs (8 atoms, 5×5×5 k-mesh): 10 s (bands at 3 k-points) and 26 s (bands at 61 k-points) on 4 vCPUs (AMD EPYC).", "Together these used 2.4 vCPU-hours."]}}